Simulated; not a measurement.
{"formula": "CoZn13", "space_group": "C2/m", "property": "surface energy and work function", "of": {"face": "(1 1 0)", "termination": "Zn, with 2 Zn at 0.14 Å beneath it as cut"}, "method": {"name": "r²SCAN on a slab", "program": "dft", "known_error": "In our r²SCAN tests, work functions were 0.2 eV too low on average and up to 0.7 (37 faces of 16 crystals), and five elements' mean surface energies within 21% of measurement; compounds' are untested."}, "notes": ["The surface stress is rough: in our test on one face of a metal, it went from 0.8 to 1.9 N/m with the mesh and the thickness.", "The cut breaks 50.2 Zn–Zn (2.52 to 3.09 Å) bonds per nm², for the two new faces together.", "The slab is bare and stoichiometric. A learned potential (PET-OMat) chose its cut and starting positions, from which r²SCAN relaxed it. A reconstruction may have been missed, and no other thickness was tried."], "values": {"surface_energy_J_per_m2": 1.07, "work_function_eV": 4.43, "tensile_surface_stress_averaged_over_directions_N_per_m": 2.5, "outer_atoms_move_out_from_slab_middle_A": {"Zn": 0.06}}, "structure": {"cell": {"a": 10.587, "b": 7.459, "c": 4.985, "beta": 100.81}, "sites": [["Co", "2a", 0, 0, 0], ["Zn", "2c", 0, 0, 0.5], ["Zn", "4i", 0.2219, 0, 0.8695], ["Zn", "4i", 0.3867, 0, 0.5662], ["Zn", "8j", 0.0765, 0.2928, 0.8162], ["Zn", "8j", 0.1766, 0.1798, 0.2995]], "relaxed_in": "r²SCAN", "starting_structure": "a measured one from the Crystallography Open Database", "slab": {"atoms": 28, "thickness_A": 12.1, "surface_cell": {"a": 4.98, "b": 6.48, "gamma": 81.2}}}, "ground_state": {"method": "r²SCAN", "program": "dft", "energy_above_hull_meV_per_atom": 0, "magnetic_order": "none"}, "run_times": {"this_property": ["The learned potential PET-OMat, first guess at the structure, which DFT may not use (14 atoms): 9 s on 4 vCPUs (Intel Xeon).", "The learned potential PET-OMat, screening and relaxations of candidate slabs, 4 runs (at most 112 atoms): from 77 s (1 face) to 12 min (15 faces) on 16 vCPUs (AMD EPYC), summing to 18 min.", "r²SCAN relaxation in a fixed cell, 5 runs (cell with vacuum, 5 steps): from 40 s (42 atoms, 40 k-points) to 6.3 min (84 atoms, 18 k-points) on 16 vCPUs, summing to 13 min.", "r²SCAN single point, 10 runs: from 44 s (42 atoms, 81 k-points, cell with vacuum) to 7.2 min (84 atoms, 45 k-points, cell with vacuum) on 16 vCPUs, summing to 23 min.", "Together these used 14 vCPU-hours.", "These runs were for 5 cuts of its faces together."]}}